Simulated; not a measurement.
{"material": "amorphous B₅₂Si₄₈ oxide", "nominal_atomic_percent": {"B": 18.98, "O": 63.5, "Si": 17.52}, "how_its_cells_were_made": "The learned potential PET-MAD-S 1.6 cooled 6 melts of about 100 atoms (starting temperature 3700 to 4500 K) at 100 to 120 K/ps, with its pressure corrected to DFT's, to 45% of their starting temperature, and then to 300 K in a few ps. VASP, in r²SCAN+rVV10 without spin, then relaxed each glass's atoms and volume at 0 K. Springs kept the hot anions from pairing. So fast a quench leaves more disorder than a real glass has, and the composition may really crystallise or unmix.", "cell": "Number 6 of 6. One cell's values scatter about the glass's.", "atoms_in_the_cell": {"B": 20, "O": 66, "Si": 18}, "structure": {"method": "A learned potential's quench, last relaxed in r²SCAN+rVV10 by our DFT code.", "cubic_cell_side_angstrom": 11.248, "positions_angstrom": {"B": [[10.68, 1.8, 10.33], [8.03, 2.21, 1.17], [4.57, 7.55, 7.18], [10.47, 9.02, 8.76], [9.28, 4.38, 0.94], [0.31, 4.34, 3.55], [5.93, 2.16, 2.39], [2.52, 3.67, 4.3], [5.88, 7.86, 9.25], [9.65, 5.88, 2.73], [10.62, 3.83, 8.81], [6.8, 1.18, 8.82], [10.47, 6.21, 10.88], [0.97, 1.0, 1.03], [2.73, 6.39, 6.02], [8.16, 10.89, 1.25], [7.17, 4.07, 6.12], [1.3, 11.1, 8.07], [4.09, 9.28, 2.41], [9.39, 3.23, 6.87]], "O": [[2.14, 0.58, 0.49], [4.4, 9.5, 1.1], [5.83, 0.88, 2.83], [9.88, 7.19, 5.41], [2.23, 2.32, 4.22], [9.75, 1.0, 9.75], [8.46, 0.96, 1.49], [0.26, 9.05, 9.64], [9.41, 3.71, 8.14], [9.42, 7.22, 2.86], [8.81, 5.05, 2.04], [6.59, 4.17, 7.34], [10.24, 4.99, 0.18], [11.11, 2.95, 9.71], [5.07, 4.08, 9.4], [1.55, 0.64, 9.15], [10.8, 5.43, 3.31], [1.81, 6.94, 8.89], [6.42, 4.39, 5.02], [7.36, 10.15, 2.06], [2.16, 10.1, 7.73], [1.61, 4.6, 3.87], [3.81, 10.78, 10.12], [0.2, 0.74, 4.83], [3.7, 4.13, 4.81], [0.16, 0.07, 7.35], [5.98, 0.96, 7.75], [0.87, 0.89, 2.38], [7.09, 2.43, 9.3], [2.55, 4.38, 8.83], [2.92, 8.67, 2.77], [5.35, 2.11, 5.46], [11.07, 3.06, 3.48], [4.92, 8.48, 9.96], [8.43, 3.56, 5.95], [2.46, 8.56, 10.87], [7.07, 10.6, 4.64], [8.48, 6.62, 7.69], [7.12, 7.67, 9.78], [7.34, 0.09, 9.43], [9.47, 9.49, 4.19], [3.42, 2.19, 10.12], [2.58, 7.07, 4.86], [10.41, 2.39, 6.51], [6.73, 2.58, 1.36], [0.5, 8.29, 3.77], [3.93, 0.13, 6.31], [8.72, 10.3, 0.16], [0.06, 4.98, 8.51], [5.22, 3.14, 3.02], [2.33, 9.65, 5.14], [1.71, 5.67, 6.6], [9.15, 0.13, 6.03], [11.19, 1.49, 0.3], [8.91, 3.11, 0.63], [0.42, 6.83, 11.09], [3.84, 2.48, 7.57], [3.91, 6.45, 6.73], [9.36, 9.78, 8.94], [5.62, 7.32, 8.03], [9.51, 6.81, 10.1], [7.51, 5.07, 9.65], [10.54, 8.25, 7.64], [4.24, 8.82, 6.84], [5.01, 9.69, 3.34], [8.2, 8.93, 6.4]], "Si": [[10.18, 8.04, 4.05], [8.83, 10.93, 9.92], [6.32, 10.65, 3.21], [10.6, 0.82, 6.19], [3.18, 9.97, 6.48], [3.89, 9.32, 10.83], [6.61, 3.94, 8.93], [1.25, 7.84, 10.11], [2.07, 8.41, 4.13], [5.16, 3.46, 4.59], [4.77, 1.41, 6.79], [2.75, 0.74, 10.25], [9.25, 7.73, 6.79], [0.78, 1.74, 3.72], [8.45, 10.1, 5.31], [3.72, 3.3, 8.97], [8.15, 6.51, 9.28], [1.57, 5.48, 8.21]]}}, "density": {"method": "The volume that VASP's r²SCAN+rVV10 gave after the learned potential's quench.", "known_error": "It was 4% from the measured density (root mean square) in 45 oxide glasses and dense films.", "g_per_cm3": 2.07}, "thermal_conductivity": {"method": "Calculated by the harmonic theory of Allen and Feldman, in r²SCAN+rVV10 without spin, by our plane-wave PAW DFT code. That relaxed the cell's atoms again at its volume, to 0.003 eV/Å, and found its force constants by perturbation theory, at 500 eV and Γ. They were interpolated to 4×4×4 wavevectors, with the long-ranged forces of the Born charges. A mode's diffusivity sums its couplings to the others by the heat flux, and we gave that sum's delta function a Gaussian's standard deviation of 1.7 meV, which is four spacings of the lower half of the modes. The modes have Bose–Einstein statistics, and the structure is frozen at every temperature. Anharmonicity, the long free paths of sound waves, any electrons' heat and a film's interfaces are left out.", "known_error": "It usually reads low, and it failed its check on films. For about 55 bulk oxide glasses at room temperature, it gave a median 0.8 of the measured value, and 0.65 to 1.1 for eight in ten. About a quarter of those were measured as diffusivities, which we multiplied by our own heat capacities. For 19 oxide and nitride films the median was 0.8 too, but that range was 0.5 to 1.6, and it predicted the changes between one laboratory's films no better than assuming none. In–Zn and In–Ga–Zn oxides read 0.45 to 0.75, and no oxide of Hf or Zr could be checked. Other temperatures are nearly unchecked, and the cold values can be much lower still, as Si₃N₄'s was at 100 K.", "at_300_k_w_per_m_k": 0.683, "along_x_y_and_z_at_300_k_w_per_m_k": [0.78, 0.654, 0.614], "by_temperature_w_per_m_k": {"100 K": 0.333, "150 K": 0.457, "200 K": 0.551, "250 K": 0.624, "300 K": 0.683, "400 K": 0.77, "500 K": 0.831, "600 K": 0.875}}, "dielectric_response": {"method": "Perturbation theory in r²SCAN+rVV10 by our DFT code, on a shifted 2×2×2 mesh, with the ions' part from the harmonic modes at Γ. One soft mode can dominate that part in a cell.", "known_error": "These weren't themselves checked against measurements. In 356 oxide cells both constants were a median 2% above those of a method in VASP, whose static constant erred by about 25% against measured oxides. That one was 1.6 to 1.8 times too high for five of nine films with much La or Zr, and only 0.4 to 0.6 of the four highest measured constants, those of Nb₂O₅, SrTa₂O₆, LaLuO₃ and a bismuth borate.", "electronic_dielectric_constant": 2.15, "static_dielectric_constant": 3.58, "mean_born_charges_e": {"B": 2.24, "O": -1.57, "Si": 3.27}}, "run_times": ["r²SCAN+rVV10 relaxation, perturbation theory with a field and Allen–Feldman sums in our DFT code (104 atoms): 336 s on 16 vCPUs (AMD EPYC)."]}